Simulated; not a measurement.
{"formula": "SrScPt2Zn2", "space_group": "P-3m1", "property": "optical response and colour of a metal", "method": {"name": "r²SCAN", "program": "dft", "known_error": "In our tests on 21 metals, its reflectance near 633 nm missed the measured one by 4 percentage points in the median, but by 19 to 28 in copper, TiN and AuAl₂, and in an earlier test by 38 in VN."}, "notes": ["The spectrum is that of independent particles, without local fields or spin–orbit coupling. The free electrons' damping isn't calculated, but taken as 0.1 eV. The transitions between bands are smeared by 0.1 eV, and their lifetimes, which would smooth peaks and dips, are left out.", "A reflectance is a flat surface's at normal incidence, and the colour is that of its mirror reflection in daylight. They and ε are means over polarisations. The film is free-standing and has that mean ε, and the sunlight is AM1.5G. The sphere is far smaller than the wavelength, and a value for a range is a mean over photon energy. The dip is the lowest clear local minimum from 390 to 750 nm, and its place is only rough.", "The lowest plasmon is taken as the first energy at which ε₁ rises through zero with an ε₂ under 2, or under 5 if that zero is sharp. The strongest peak of energy loss can lie far higher. Over 8 eV ε₁ often grazes zero, so the plasmon can be many eV wide, and another zero could have counted. Its energy hasn't been tested against measurement."], "structure": {"cell": {"a": 4.384, "c": 7.398}, "sites": [["Sr", "1a", 0, 0, 0], ["Sc", "1b", 0, 0, 0.5], ["Pt", "2d", "1/3", "2/3", 0.3135], ["Zn", "2d", "1/3", "2/3", 0.6935]], "relaxed_in": "r²SCAN", "starting_structure": "a calculated one from the Alexandria database"}, "values": {"unscreened_plasma_energy_of_free_electrons_eV": 4.77, "least_unscreened_plasma_energy_over_polarisations_eV": 2.8, "polarisation_of_plasmon_and_onset": "across c", "lowest_plasmon_eV": 11.57, "interband_onset_eV": null, "reflectance_percent": {"450 nm": 44, "550 nm": 60, "633 nm": 63, "650 nm": 60}, "permittivity_at_633_nm": {"ε1": -3.3, "ε2": 15}, "dip_in_reflectance": {"wavelength_nm": 460, "reflectance_percent": 44}, "interband_ε2": {"0.5 eV": 42, "0.75 eV": 24, "1 eV": 16, "1.25 eV": 16, "1.5 eV": 16, "2 eV": 14, "3 eV": 12, "5 eV": 5.0}, "plasmonic_quality_−ε1/ε2_at_633_nm": 0.21, "colour_CIELAB": {"L*": 81, "a*": 0, "b*": 14, "C*": 14}, "sunlight_absorbed_by_an_opaque_piece_percent": 41, "daylight_through_a_10_nm_film_percent": 34, "width_of_hyperbolic_range_eV": 0.03, "absorption_of_a_small_sphere_in_water_um2_per_um3": {"400 to 700 nm": 20, "700 to 1350 nm": 5.7}, "mean_interband_ε2_from_800_to_2500_nm": 20}, "ground_state": {"method": "r²SCAN", "program": "dft", "energy_above_hull_meV_per_atom": 30, "magnetic_order": "none"}, "notes_on_the_results": {"notes": ["The free electrons' plasma energy is 4.77 eV (5.5 across c and 2.8 along c). The plasmon is given for light polarised across c, where the crystal conducts best. That polarisation's ε₁ first rises through zero at 7.35 eV, but with an ε₂ of 2.1 that is too damped to count as a plasmon. With such a loss a zero counts only if its width is under a fifth of its energy, and this one's width is 1.84 eV. The lowest zero that is sharp, or has little loss, is the plasmon at 11.57 eV.", "For light polarised across c, the ε₂ of the transitions between bands is already over 1 at 0.3 eV, the lowest energy that is looked at, so no onset is given. A clear window, in which it stays under 1 just above the plasmon, is looked for only where the plasmon lies under 5 eV.", "At 633 nm, by axis, ε is −14 + 16i across c and 19 + 13i along c. Depending on the polarisation, it reflects 71% across c and 45% along c, a contrast of 26 points.", "Between 0.5 and 5 eV, a small sphere of it in water absorbs with its most prominent peak at 2.48 eV, where its cross-section for each volume is 29 μm² per μm³ and ε is −3.6 + 6.9i for the polarisation that absorbs most. By 5 eV that cross-section has risen further, to 104. The sphere's plasmon needs ε₁ near −3.5 and a small ε₂.", "From 0.99 eV to 3.13 eV, ε₁ is negative for one polarisation and positive for another, and that is the widest of several such stretches. But to count as hyperbolic it has to be larger in size than ε₂ in both, and no such range is 0.05 eV wide. Within that stretch it comes nearest at 2.02 eV, where ε is −14 + 13i across c and 18 + 17i along c."]}, "run_times": {"this_property": ["r²SCAN single point with independent-particle optics (6 atoms, 576 k-points, 98 bands, k·p interpolation between the k-points): 60 s on 4 vCPUs (AMD EPYC)."]}}